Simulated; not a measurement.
{"formula": "BeZnSn2As4", "space_group": "I-42m", "property": "band gap under pressure", "method": {"name": "r²SCAN, from cells of slightly less and more volume with the shape and atoms relaxed, at 0 K", "program": "dft", "known_error": "In our tests of r²SCAN on nine mostly stiff crystals without moments, the gap's dE/d ln V was on average 1.0 eV from the measured one and its dE/dP 7 meV per GPa, though a soft crystal's error per GPa can be many times that."}, "notes": ["The slopes leave out spin–orbit coupling, which can change them.", "The remaining notes are on the crystal's structure and ground state.", "With spin–orbit coupling a gap in r²SCAN is usually too narrow, so it needn't be nearer the real one than the gap without."], "caution": "The crystal's structure or ground state is in some doubt; see the notes after the results.", "structure": {"cell": {"a": 5.781, "c": 11.359}, "sites": [["Be", "2a", 0, 0, 0], ["Zn", "2b", 0, 0, 0.5], ["Sn", "4d", 0, 0.5, 0.25], ["As", "8i", 0.2364, 0.2364, 0.1066]], "relaxed_in": "r²SCAN", "starting_structure": "a calculated one from the Alexandria database"}, "values": {"gap_slope_with_pressure_meV_per_GPa": 34.8, "gap_slope_with_log_volume_eV": -2.29, "least_direct_gap_slope_with_log_volume_eV": -4.14, "hydrostatic_bulk_modulus_GPa": 65.9}, "ground_state": {"method": "r²SCAN", "program": "dft", "energy_above_hull_meV_per_atom": 4, "band_gap_eV": 0.48, "band_gap_with_spin_orbit_eV": 0.37, "magnetic_order": "none"}, "notes_on_the_results": {"notes": ["With 2% less and more volume (steps of 0.02 in ln V), and the shape and atoms relaxed, the pressure changes by +1.37 and −1.26 GPa, which is a bulk modulus of 65.9 GPa. Each 1% of volume changes a by 0.33% and c by 0.34%.", "The r²SCAN gap changes by +46 meV when squeezed and by −46 meV when stretched, so dE/d ln V is −2.29 eV and dE/dP is 34.8 meV per GPa.", "The least direct gap changes by +82 meV when squeezed and by −84 meV when stretched, so its dE/d ln V is −4.14 eV and its dE/dP is 62.8 meV per GPa.", "The remaining notes are on the crystal's structure and ground state.", "In r²SCAN, a gap as narrow as this crystal's is often half the real one, or less."]}, "run_times": {"this_property": ["r²SCAN relaxation in a fixed cell, 5 runs (8 atoms, 200 k-points): from 13 s (1 step) to 25 s (3 steps) on 4 vCPUs (AMD EPYC), summing to 90 s.", "r²SCAN single point with band energies, 3 runs (8 atoms, 147 k-points, bands at 37 k-points): 15 to 16 s each on 4 vCPUs (AMD EPYC), summing to 47 s.", "Together these used 9.1 vCPU-minutes."]}}